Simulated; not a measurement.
{"formula": "Ta3GeC2", "space_group": "P6_3/mmc", "property": "Bader charges", "method": {"name": "r²SCAN, with Bader's analysis of the density", "program": "our DFT code", "known_error": "In our tests on over 100 crystals, our DFT code's and VASP's mean charges of an element differed by 0.01 e in the median, and by about 0.3 e at most, in perchlorates, where our DFT code's match a calculation with all the electrons."}, "notes": ["Sites are numbered by element in the order of the structure's list, and are given only where an element's atoms differ by 0.05 e or more.", "A Bader charge is not an oxidation state: in a salt it's usually smaller, and in an alloy it also counts how the atoms share the space.", "Our own script averages the atoms' charges, and gives any maximum of the density on a bond between two like atoms of a non-metal or metalloid to those atoms.", "Electrons between the atoms, as in an electride, count as an atom's unless the density has a maximum there.", "The values leave out spin–orbit coupling."], "structure": {"cell": {"a": 3.147, "c": 18.294}, "sites": [["Ta", "2a", 0, 0, 0], ["Ta", "4f", "1/3", "2/3", 0.1374], ["Ge", "2b", 0, 0, 0.25], ["C", "4f", "1/3", "2/3", 0.5711]], "relaxed_in": "r²SCAN", "starting_structure": "a calculated one, made by putting other elements into a structure from the Materials Project or the Crystallography Open Database and relaxing it with the learned potential PET-OMat"}, "values": {"mean_charges_e": {"Ta": 1.62, "Ge": -0.89, "C": -1.99}, "charges_of_unlike_sites_e": {"Ta1": 1.98, "Ta2": 1.45}, "mean_basin_volumes_Å3": {"Ta": 12.3, "Ge": 19.0, "C": 11.2}}, "ground_state": {"method": "r²SCAN", "program": "our DFT code", "energy_above_hull_meV_per_atom": 43, "magnetic_order": "none"}, "run_times": {"this_property": ["Our DFT code, r²SCAN single point with Bader charges (12 atoms, 768 k-points): 35 s on 4 vCPUs (AMD EPYC)."]}}